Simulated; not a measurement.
{"material": "W(110) on TiSi₂(010) (C49 structure)", "family": "metal films on ceramics with which they would react", "design": {"metal": "W(110)", "substrate": "C49-TiSi2(010)"}, "interface": "W(110) on TiSi₂(010) (C49 structure)", "metal_structure": "bcc", "model": "A clean film on a clean face, at 0 K. It is strained to a common cell with at least six of its atoms to a layer, and never to a smaller one or a multiple of that, even where the two lattices match, so it usually meets the face at many different sites. The work of adhesion is the work to part them, or twice the metal's surface energy if that is less. The contact angle follows from it by the Young–Dupré equation.", "method": "r²SCAN+rVV10 with PAW at 450 eV, in the DFT code. The learned potential PET-MAD searched for the face's reconstruction and the film's placing, and DFT relaxed the lowest that it found, with the ceramic's lower half held and the film's outer layers rigid. There is no dipole correction. Each material's crystal and surface energy, and an insulator's band edges, were calculated once beforehand, and aren't among this design's timed runs.", "check_against_measurements": {"summary": "This method failed its check. On 45 pairs that would react, changes in the work of adhesion were 1.3 J/m² from those of liquid drops, mostly read at second hand, where 0.45 was allowed and predicting none gives 0.94. Under half of the large changes had the right sign. The drops' works were divided by 0.78, for temperature. A real drop lies on the products of its reaction, while this film lies on the unreacted crystal. The angle was not scored, and the height and any barrier are unchecked.", "properties": {}}, "work_of_adhesion_J_per_m2": 4.54, "work_to_part_J_per_m2": 4.54, "work_to_part_before_sides_relax_J_per_m2": 4.9, "work_to_part_by_PET_MAD_J_per_m2": 4.04, "given_back_as_sides_relax_J_per_m2": {"film": 0.12, "ceramic": 0.24}, "contact_angle_degrees": 81, "metal_surface_energy_J_per_m2": 3.91, "ceramic_surface_energy_mean_of_both_faces_J_per_m2": 2.02, "first_layer_above_highest_ceramic_atom_angstrom": 1.93, "first_layer_to_nearest_ceramic_atom": {"W–Si": {"least_angstrom": 2.4, "mean_angstrom": 2.52, "film_atoms": 9, "film_atoms_near_the_least": 9, "near_means_within_angstrom": 0.35}, "W–Ti": {"least_angstrom": 2.83, "mean_angstrom": 3.03, "film_atoms": 9, "film_atoms_near_the_least": 8, "near_means_within_angstrom": 0.35}}, "in_the_top_angstrom_of_a_cell_of_the_bare_face": "1 Si and 1 Ti", "area_angstrom2": 62.7, "film_principal_strains": [0.0197, -0.0328], "angle_as_laid_between_film_shortest_in_plane_bond_and_face_shortest_repeat_degrees": 8.2, "k_mesh": [3, 3, 1], "crystals": ["TiSi₂ is indexed in Cmcm, with a = 3.521 Å, b = 13.469 Å, c = 3.562 Å, as DFT relaxed it. It started from the Materials Project's entry mp-1077503, which PET-MAD relaxed first."], "structure_relaxed_by_PET_MAD": {"cell_angstrom": [[-7.043, 3.562, 0.0], [-3.521, -7.125, 0.0], [0.0, 0.0, 31.621]], "elements": ["Si", "Si", "Si", "Si", "Si", "Ti", "Ti", "Ti", "Ti", "Ti", "Si", "Si", "Si", "Si", "Si", "Si", "Si", "Si", "Si", "Si", "Ti", "Ti", "Ti", "Ti", "Ti", "Si", "Si", "Si", "Si", "Si", "Si", "Si", "Si", "Si", "Si", "Ti", "Ti", "Ti", "Ti", "Ti", "Si", "Si", "Si", "Si", "Si", "Si", "Si", "Si", "Si", "Si", "Ti", "Ti", "Ti", "Ti", "Ti", "Si", "Si", "Si", "Si", "Si", "W", "W", "W", "W", "W", "W", "W", "W", "W", "W", "W", "W", "W", "W", "W", "W", "W", "W", "W", "W", "W", "W", "W", "W", "W", "W", "W", "W", "W", "W", "W", "W", "W", "W", "W", "W"], "positions_angstrom": [[-7.048, -2.677, 5.5], [-7.048, 0.886, 5.5], [-3.527, -2.677, 5.5], [-3.527, 0.886, 5.5], [-3.527, -6.239, 5.5], [-5.286, -0.895, 5.985], [-5.286, 2.667, 5.985], [-1.765, -0.895, 5.985], [-5.286, -4.457, 5.985], [-8.808, -0.895, 5.985], [-5.285, -2.674, 7.952], [-5.285, 0.888, 7.952], [-1.764, -2.674, 7.952], [-1.764, 0.888, 7.952], [-8.806, -2.674, 7.952], [-7.046, -0.893, 7.958], [-7.046, 2.67, 7.958], [-3.524, -0.893, 7.958], [-7.046, -4.455, 7.958], [-3.524, -4.455, 7.958], [-7.044, -2.673, 9.954], [-7.044, 0.89, 9.954], [-3.522, -2.673, 9.954], [-3.522, 0.89, 9.954], [-3.522, -6.235, 9.954], [-5.282, -0.891, 10.545], [-5.282, 2.672, 10.545], [-1.761, -0.891, 10.545], [-5.282, -4.453, 10.545], [-8.804, -0.891, 10.545], [-5.274, -2.675, 12.126], [-5.281, 0.89, 12.139], [-1.754, -2.676, 12.129], [-1.766, 0.893, 12.129], [-8.809, -2.67, 12.126], [-7.023, -0.901, 12.74], [-7.053, 2.674, 12.748], [-3.507, -0.893, 12.748], [-7.057, -4.446, 12.742], [-3.519, -4.453, 12.76], [-7.04, -2.67, 14.738], [-7.026, 0.898, 14.719], [-3.5, -2.666, 14.72], [-3.537, 0.889, 14.723], [-3.538, -6.234, 14.72], [-5.268, -0.913, 14.745], [-5.295, 2.699, 14.744], [-1.761, -0.884, 14.789], [-5.311, -4.45, 14.712], [-8.771, -0.889, 14.706], [-5.263, -2.757, 16.734], [-5.289, 0.889, 16.682], [-1.675, -2.76, 16.76], [-1.848, 0.988, 16.769], [-8.818, -2.59, 16.726], [-6.852, -0.914, 17.35], [-7.107, 2.726, 17.435], [-3.454, -0.935, 17.445], [-7.244, -4.435, 17.343], [-3.518, -4.454, 16.745], [-5.161, -1.61, 19.345], [-2.398, -2.085, 19.436], [-6.725, 1.023, 19.337], [-6.163, -4.045, 19.49], [-3.538, -4.482, 19.254], [-7.953, -1.329, 19.486], [-3.88, 0.737, 19.345], [-4.701, -6.87, 19.432], [-8.958, -3.759, 19.344], [-5.89, -0.304, 21.625], [-3.164, -0.701, 21.638], [-0.399, -1.112, 21.636], [-7.064, -2.686, 21.657], [-4.318, -3.069, 21.643], [-1.608, -3.481, 21.649], [-8.237, -5.069, 21.627], [-5.475, -5.459, 21.652], [-2.767, -5.87, 21.638], [-5.109, -1.699, 23.885], [-2.37, -2.095, 23.885], [-6.674, 1.072, 23.885], [-6.283, -4.074, 23.885], [-3.544, -4.47, 23.885], [-7.848, -1.303, 23.885], [-3.935, 0.676, 23.885], [-4.718, -6.845, 23.885], [-9.022, -3.678, 23.885], [-5.892, -0.314, 26.121], [-3.153, -0.71, 26.121], [-0.414, -1.105, 26.121], [-7.065, -2.689, 26.121], [-4.326, -3.084, 26.121], [-1.588, -3.48, 26.121], [-8.239, -5.064, 26.121], [-5.5, -5.459, 26.121], [-2.762, -5.855, 26.121]]}, "structure_relaxed_by_DFT": {"cell_angstrom": [[-7.043, 3.562, 0.0], [-3.521, -7.125, 0.0], [0.0, 0.0, 31.621]], "elements": ["Si", "Si", "Si", "Si", "Si", "Ti", "Ti", "Ti", "Ti", "Ti", "Si", "Si", "Si", "Si", "Si", "Si", "Si", "Si", "Si", "Si", "Ti", "Ti", "Ti", "Ti", "Ti", "Si", "Si", "Si", "Si", "Si", "Si", "Si", "Si", "Si", "Si", "Ti", "Ti", "Ti", "Ti", "Ti", "Si", "Si", "Si", "Si", "Si", "Si", "Si", "Si", "Si", "Si", "Ti", "Ti", "Ti", "Ti", "Ti", "Si", "Si", "Si", "Si", "Si", "W", "W", "W", "W", "W", "W", "W", "W", "W", "W", "W", "W", "W", "W", "W", "W", "W", "W", "W", "W", "W", "W", "W", "W", "W", "W", "W", "W", "W", "W", "W", "W", "W", "W", "W", "W"], "positions_angstrom": [[-7.048, -2.677, 5.5], [-7.048, 0.886, 5.5], [-3.527, -2.677, 5.5], [-3.527, 0.886, 5.5], [-3.527, -6.239, 5.5], [-5.286, -0.895, 5.985], [-5.286, 2.667, 5.985], [-1.765, -0.895, 5.985], [-5.286, -4.457, 5.985], [-8.808, -0.895, 5.985], [-5.285, -2.674, 7.952], [-5.285, 0.888, 7.952], [-1.764, -2.674, 7.952], [-1.764, 0.888, 7.952], [-8.806, -2.674, 7.952], [-7.046, -0.893, 7.958], [-7.046, 2.67, 7.958], [-3.524, -0.893, 7.958], [-7.046, -4.455, 7.958], [-3.524, -4.455, 7.958], [-7.044, -2.673, 9.954], [-7.044, 0.89, 9.954], [-3.522, -2.673, 9.954], [-3.522, 0.89, 9.954], [-3.522, -6.235, 9.954], [-5.282, -0.891, 10.545], [-5.282, 2.672, 10.545], [-1.761, -0.891, 10.545], [-5.282, -4.453, 10.545], [-8.804, -0.891, 10.545], [-5.283, -2.674, 12.127], [-5.287, 0.889, 12.139], [-1.765, -2.675, 12.127], [-1.767, 0.89, 12.127], [-8.813, -2.673, 12.128], [-7.043, -0.898, 12.706], [-7.057, 2.668, 12.716], [-3.519, -0.894, 12.717], [-7.055, -4.45, 12.706], [-3.528, -4.456, 12.729], [-7.052, -2.676, 14.724], [-7.034, 0.882, 14.703], [-3.508, -2.679, 14.72], [-3.548, 0.889, 14.702], [-3.551, -6.24, 14.72], [-5.277, -0.913, 14.722], [-5.304, 2.682, 14.722], [-1.77, -0.897, 14.769], [-5.315, -4.453, 14.695], [-8.787, -0.903, 14.697], [-5.272, -2.75, 16.69], [-5.292, 0.885, 16.638], [-1.672, -2.776, 16.724], [-1.871, 0.974, 16.721], [-8.834, -2.611, 16.69], [-6.842, -0.921, 17.331], [-7.12, 2.695, 17.421], [-3.469, -0.936, 17.42], [-7.262, -4.44, 17.33], [-3.532, -4.463, 16.741], [-5.14, -1.62, 19.326], [-2.366, -2.082, 19.381], [-6.695, 1.021, 19.309], [-6.176, -4.033, 19.431], [-3.536, -4.458, 19.218], [-7.938, -1.326, 19.431], [-3.892, 0.739, 19.309], [-4.694, -6.839, 19.383], [-8.973, -3.743, 19.328], [-5.883, -0.297, 21.584], [-3.15, -0.69, 21.58], [-0.398, -1.113, 21.582], [-7.056, -2.682, 21.606], [-4.303, -3.061, 21.584], [-1.595, -3.479, 21.588], [-8.229, -5.068, 21.583], [-5.474, -5.448, 21.586], [-2.766, -5.866, 21.587], [-5.1, -1.694, 23.836], [-2.362, -2.09, 23.836], [-6.666, 1.077, 23.836], [-6.274, -4.069, 23.836], [-3.535, -4.465, 23.836], [-7.839, -1.298, 23.836], [-3.927, 0.681, 23.836], [-4.709, -6.84, 23.836], [-9.013, -3.673, 23.836], [-5.883, -0.309, 26.071], [-3.144, -0.704, 26.071], [-0.405, -1.1, 26.071], [-7.057, -2.684, 26.071], [-4.318, -3.079, 26.071], [-1.579, -3.475, 26.071], [-8.231, -5.058, 26.071], [-5.492, -5.454, 26.071], [-2.753, -5.85, 26.071]]}, "notes_on_the_results": {"warnings": ["The ceramic's top, from which the height is taken, is at its highest Si, and 0.25 Å above the bare face's. Of the atoms in its outer 1 Å, 4 of 5 Si have risen by 0.17 to 0.27 Å and 1 of 5 Si has sunk by 0.43 Å. The rest have kept their heights within 0.1 Å.", "The ceramic itself would cleave for less than the work of adhesion, at 4.03 J/m².", "By PET-MAD's energies of known phases, these two would react, by 0.12 eV an atom. This is their contact before any new phase has grown."]}, "run_times": ["search of a film's placings with PET-MAD (96 atoms): 46 s on 16 vCPUs (AMD EPYC).", "r²SCAN+rVV10 relaxation of a slab, 5 runs (36 to 96 atoms): 20 to 140 s each on 16 vCPUs (AMD EPYC, Intel Xeon)."]}